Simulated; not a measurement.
{"formula": "C15H13N3O5", "space_group": "P-1", "property": "electric field gradients and quadrupole couplings", "method": {"name": "r²SCAN+rVV10", "program": "dft", "known_error": "In our tests on 74 crystals, 83 quadrupole couplings of various elements lay typically 10% from the measured ones, and within 25% four times in five, though small ones can be far off."}, "notes": ["The gradients are for atoms at rest. Vzz is the tensor's principal value of largest size. A coupling is the size of eQVzz/h, for the isotope's tabulated quadrupole moment Q (Stone, IAEA, INDC(NDS)-0833, 2021). A site's number counts its element's sites in the structure's order.", "Our tests had no ²H, and no ¹⁴N in a molecule. Where water or a CH₃, NH₃ or NH₄ group turns, a measured coupling is an average, and can be far smaller."], "caution": "Some of these results are doubtful; see the notes after them.", "values": {"sites": {"C1": {"Vzz_1e21_V_per_m2": 3.08, "asymmetry": 0.75}, "C2": {"Vzz_1e21_V_per_m2": -3.32, "asymmetry": 0.25}, "C3": {"Vzz_1e21_V_per_m2": -1.11, "asymmetry": 0.55}, "C4": {"Vzz_1e21_V_per_m2": 2.63, "asymmetry": 0.54}, "C5": {"Vzz_1e21_V_per_m2": 0.88, "asymmetry": 0.23}, "C6": {"Vzz_1e21_V_per_m2": 2.2, "asymmetry": 0.42}, "C7": {"Vzz_1e21_V_per_m2": 2.95, "asymmetry": 0.27}, "C8": {"Vzz_1e21_V_per_m2": 2.59, "asymmetry": 0.39}, "C9": {"Vzz_1e21_V_per_m2": 2.78, "asymmetry": 0.64}, "C10": {"Vzz_1e21_V_per_m2": 3.02, "asymmetry": 0.23}, "C11": {"Vzz_1e21_V_per_m2": 2.45, "asymmetry": 0.08}, "C12": {"Vzz_1e21_V_per_m2": 3.21, "asymmetry": 0.28}, "C13": {"Vzz_1e21_V_per_m2": 2.43, "asymmetry": 0.29}, "C14": {"Vzz_1e21_V_per_m2": -3.73, "asymmetry": 0.4}, "C15": {"Vzz_1e21_V_per_m2": 2.24, "asymmetry": 0.2}, "H1": {"Vzz_1e21_V_per_m2": 3.25, "asymmetry": 0.22, "isotope": "2H", "quadrupole_coupling_size_MHz": 0.225, "highest_NQR_line_MHz": 0.181}, "H2": {"Vzz_1e21_V_per_m2": 2.64, "asymmetry": 0.1, "isotope": "2H", "quadrupole_coupling_size_MHz": 0.182, "highest_NQR_line_MHz": 0.141}, "H3": {"Vzz_1e21_V_per_m2": 2.77, "asymmetry": 0.19, "isotope": "2H", "quadrupole_coupling_size_MHz": 0.191, "highest_NQR_line_MHz": 0.152}, "H4": {"Vzz_1e21_V_per_m2": 2.73, "asymmetry": 0.03, "isotope": "2H", "quadrupole_coupling_size_MHz": 0.188, "highest_NQR_line_MHz": 0.143}, "H5": {"Vzz_1e21_V_per_m2": 2.86, "asymmetry": 0.1, "isotope": "2H", "quadrupole_coupling_size_MHz": 0.198, "highest_NQR_line_MHz": 0.153}, "H6": {"Vzz_1e21_V_per_m2": 2.77, "asymmetry": 0.04, "isotope": "2H", "quadrupole_coupling_size_MHz": 0.191, "highest_NQR_line_MHz": 0.146}, "H7": {"Vzz_1e21_V_per_m2": 3.08, "asymmetry": 0.14, "isotope": "2H", "quadrupole_coupling_size_MHz": 0.213, "highest_NQR_line_MHz": 0.167}, "H8": {"Vzz_1e21_V_per_m2": 2.86, "asymmetry": 0.04, "isotope": "2H", "quadrupole_coupling_size_MHz": 0.197, "highest_NQR_line_MHz": 0.15}, "H9": {"Vzz_1e21_V_per_m2": 2.88, "asymmetry": 0.09, "isotope": "2H", "quadrupole_coupling_size_MHz": 0.199, "highest_NQR_line_MHz": 0.154}, "H10": {"Vzz_1e21_V_per_m2": 2.89, "asymmetry": 0.05, "isotope": "2H", "quadrupole_coupling_size_MHz": 0.199, "highest_NQR_line_MHz": 0.152}, "H11": {"Vzz_1e21_V_per_m2": 2.83, "asymmetry": 0.07, "isotope": "2H", "quadrupole_coupling_size_MHz": 0.196, "highest_NQR_line_MHz": 0.15}, "H12": {"Vzz_1e21_V_per_m2": 2.85, "asymmetry": 0.06, "isotope": "2H", "quadrupole_coupling_size_MHz": 0.197, "highest_NQR_line_MHz": 0.151}, "H13": {"Vzz_1e21_V_per_m2": 2.93, "asymmetry": 0.07, "isotope": "2H", "quadrupole_coupling_size_MHz": 0.203, "highest_NQR_line_MHz": 0.156}, "O1": {"Vzz_1e21_V_per_m2": -21.8, "asymmetry": 0.75, "isotope": "17O", "quadrupole_coupling_size_MHz": 13.5, "highest_NQR_line_MHz": 3.72}, "O2": {"Vzz_1e21_V_per_m2": 13.5, "asymmetry": 0.48, "isotope": "17O", "quadrupole_coupling_size_MHz": 8.37, "highest_NQR_line_MHz": 2.41}, "O3": {"Vzz_1e21_V_per_m2": -12.9, "asymmetry": 0.69, "isotope": "17O", "quadrupole_coupling_size_MHz": 7.97, "highest_NQR_line_MHz": 2.22}, "O4": {"Vzz_1e21_V_per_m2": -20.9, "asymmetry": 0.86, "isotope": "17O", "quadrupole_coupling_size_MHz": 12.9, "highest_NQR_line_MHz": 3.5}, "O5": {"Vzz_1e21_V_per_m2": 14.6, "asymmetry": 0.55, "isotope": "17O", "quadrupole_coupling_size_MHz": 9.05, "highest_NQR_line_MHz": 2.58}, "N1": {"Vzz_1e21_V_per_m2": -8.45, "asymmetry": 0.58, "Vzz_axis": "at 88° to the line to its nearest atom, an H", "isotope": "14N", "quadrupole_coupling_size_MHz": 4.18, "highest_NQR_line_MHz": 3.74}, "N2": {"Vzz_1e21_V_per_m2": -2.24, "asymmetry": 0.5, "Vzz_axis": "at 60° to its shortest bond (to O)", "isotope": "14N", "quadrupole_coupling_size_MHz": 1.11, "highest_NQR_line_MHz": 0.969}, "N3": {"Vzz_1e21_V_per_m2": -11.6, "asymmetry": 0.26, "Vzz_axis": "at 42° to its shortest bond (to C)", "isotope": "14N", "quadrupole_coupling_size_MHz": 5.76, "highest_NQR_line_MHz": 4.69}}}, "structure": {"cell": {"a": 7.47, "b": 8.79, "c": 10.76, "alpha": 86.59, "beta": 72.57, "gamma": 75.25}, "sites": [["C", "2i", 0.0307, 0.0391, 0.2462], ["C", "2i", 0.1035, 0.7859, 0.9099], ["C", "2i", 0.1062, 0.9203, 0.8305], ["C", "2i", 0.1669, 0.7418, 0.4532], ["C", "2i", 0.2336, 0.5927, 0.0612], ["C", "2i", 0.2372, 0.7376, 0.9817], ["C", "2i", 0.2464, 0.0033, 0.8235], ["C", "2i", 0.2986, 0.7039, 0.534], ["C", "2i", 0.3013, 0.5823, 0.6266], ["C", "2i", 0.3726, 0.8233, 0.9713], ["C", "2i", 0.3787, 0.9553, 0.8928], ["C", "2i", 0.4371, 0.5515, 0.696], ["C", "2i", 0.4381, 0.7885, 0.5154], ["C", "2i", 0.4293, 0.2395, 0.413], ["C", "2i", 0.4303, 0.3597, 0.3213], ["H", "2i", 0.0453, 0.17, 0.6866], ["H", "2i", 0.0799, 0.6618, 0.4478], ["H", "2i", 0.0952, 0.2556, 0.1438], ["H", "2i", 0.0972, 0.6065, 0.1392], ["H", "2i", 0.2561, 0.1041, 0.7614], ["H", "2i", 0.2427, 0.4922, 0.0022], ["H", "2i", 0.2407, 0.1497, 0.37], ["H", "2i", 0.3534, 0.5649, 0.1035], ["H", "2i", 0.3269, 0.3821, 0.2662], ["H", "2i", 0.4328, 0.4572, 0.7654], ["H", "2i", 0.4424, 0.8807, 0.4444], ["H", "2i", 0.48, 0.7831, 0.0232], ["H", "2i", 0.491, 0.0162, 0.8824], ["O", "2i", 0.0114, 0.5341, 0.6286], ["O", "2i", 0.0205, 0.303, 0.0823], ["O", "2i", 0.1376, 0.127, 0.2501], ["O", "2i", 0.2049, 0.3589, 0.7093], ["O", "2i", 0.3034, 0.1497, 0.4389], ["N", "2i", 0.0402, 0.9034, 0.3146], ["N", "2i", 0.1651, 0.4869, 0.656], ["N", "2i", 0.1607, 0.8706, 0.3896]], "relaxed_in": "r²SCAN+rVV10", "starting_structure": "a measured one from the Crystallography Open Database"}, "ground_state": {"method": "r²SCAN+rVV10", "program": "dft", "energy_above_hull_meV_per_atom": 324, "magnetic_order": "none"}, "notes_on_the_results": {"notes": ["By Löwdin's projections, N1's p orbital along the axis of Vzz holds 1.57 electrons, and the two across it 1.18 each on average; N2's p orbital along the axis of Vzz holds 1.13 electrons, and the two across it 1.07 each on average; N3's p orbital along the axis of Vzz holds 1.58 electrons, and the two across it 1.08 each on average. These counts move charge from anions to cations, so they compare only between sites with like neighbours, and to about 0.03 electron. In our tests such counts followed large changes of a gradient, but not always those of about 10%.", "Where the asymmetry is near 1, Vzz's sign and axis say little.", "The remaining notes are on the crystal's structure and ground state.", "Its volume ends 7% smaller than in the measured structure from which it began. The calculation leaves out thermal and zero-point expansion.", "In our tests on crystals of molecules, so narrow a gap in r²SCAN+rVV10 was typically 25 to 40% narrower than HSE06's, which may itself be too narrow."]}, "run_times": {"this_property": ["r²SCAN+rVV10 single point with electric field gradients (72 atoms, 75 k-points): 61 s on 16 vCPUs (Intel Xeon).", "r²SCAN+rVV10 single point (72 atoms, 75 k-points): 81 s on 16 vCPUs (Intel Xeon).", "Together these used 38 vCPU-minutes."]}}